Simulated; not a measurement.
{"formula": "Sc2NiAg", "space_group": "P4/mmm", "property": "orbital make-up of the electronic states", "method": {"name": "r²SCAN, with Löwdin's projections of the states", "program": "our DFT code", "known_error": "In our tests on 61 crystals, our DFT code and VASP agreed within 0.05 eV on a centre and 1 point on a share nine times in ten, but another choice of orbitals often changes a share by 10 to 60% of itself, and typically moves a centre by 0.1 eV, or by 0.3 for an early metal's d and 0.7 for a metal's p."}, "notes": ["Our DFT code projects the states on free atoms' orbitals, made orthogonal by Löwdin's method, and our own script averages over energy, so counts and shares are approximate.", "A shell's centre is the mean energy of the middle 80% of its filled states, over all its element's atoms, and its marks are the means around their 10% and 90% points. Its count includes its share of the bonds, so a formally empty shell has one too.", "Energies are from the Fermi level, and states are counted down to −12 eV, or −17 for Sc 3d. A shell may have gaps between its marks, so its centre is a mean and needn't be a level. Weight in a distant band can pull a mark far out, and the centre too.", "Densities of states are of both spins, and are converged to about 5%, except beside narrow peaks and in dips. Those at the Fermi level are averaged over about 0.1 eV, so beside a steep edge they take in its tail.", "The rest of the states lies in shells that aren't named, such as most elements' outer s, or in no orbital, as between the atoms. Most metals' empty p shells aren't projected on, so their neighbours' counts and shares take in part of that weight.", "The d shell of Sc is wide enough to take in part of the neighbours' states, so its weight in the filled states and at the Fermi level can be too high."], "caution": "The crystal's structure or ground state is in some doubt; see the notes after the results.", "structure": {"cell": {"a": 4.648, "c": 3.298}, "sites": [["Sc", "2e", 0, 0.5, 0.5], ["Ni", "1a", 0, 0, 0], ["Ag", "1c", 0.5, 0.5, 0]], "relaxed_in": "r²SCAN", "starting_structure": "a calculated one from the Alexandria database"}, "values": {"filled_shells": {"Sc 3d": {"electrons_per_atom": 1.9, "centre_eV": -1.86, "lower_mark_eV": -4.8, "upper_mark_eV": -0.3}, "Ni 3d": {"electrons_per_atom": 8.9, "centre_eV": -1.81, "lower_mark_eV": -2.4, "upper_mark_eV": -1.1}, "Ag 4d": {"electrons_per_atom": 9.7, "centre_eV": -5.72, "lower_mark_eV": -6.1, "upper_mark_eV": -5.1}}, "states_at_the_fermi_level_per_eV_per_atom": 0.74, "mean_states_per_eV_per_atom_in_ranges_from_the_fermi_level": {"−1.5 to 0 eV": 0.69, "−0.3 to 0 eV": 0.74, "0 to 0.3 eV": 0.71, "0 to 1.5 eV": 1.0}, "shares_at_the_fermi_level_percent": {"Sc 3d": 51, "Ni 3d": 18, "Ag 4d": 3, "the rest": 28}, "states_at_the_fermi_level_per_eV_per_atom_of_its_element": {"Sc 3d": 0.76, "Ni 3d": 0.52, "Ag 4d": 0.081}}, "ground_state": {"method": "r²SCAN", "program": "our DFT code", "energy_above_hull_meV_per_atom": 68, "magnetic_order": "none"}, "notes_on_the_results": {"notes": ["Within 1.5 eV of the Fermi level the density of states, per eV and atom and averaged over about 0.1 eV, is highest (2.12) at +0.90 eV. It stays above half of that from +0.58 to +1.03 eV. Within 1.5 eV of the Fermi level it is lowest (0.22) at +1.20 eV.", "The remaining notes are on the crystal's structure and ground state.", "Another structure of this formula, one from Alexandria in space group P4/mmm too but with its atoms arranged differently, lies 66 meV per atom below the crystal."]}, "run_times": {"this_property": ["Our DFT code, r²SCAN single point with density of states (4 atoms, 704 k-points, 3,920-point k-mesh for the density of states): 40 s on 4 vCPUs (Intel Xeon)."]}}